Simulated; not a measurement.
{"formula": "CoNi2Cu", "space_group": "Pmmm", "property": "Bader charges", "method": {"name": "r²SCAN, with Bader's analysis of the density", "program": "our DFT code", "known_error": "In our tests on over 100 crystals, our DFT code's and VASP's mean charges of an element differed by 0.01 e in the median, and by about 0.3 e at most, in perchlorates, where our DFT code's match a calculation with all the electrons."}, "notes": ["A Bader charge is not an oxidation state: in a salt it's usually smaller, and in an alloy it also counts how the atoms share the space.", "Our own script averages the atoms' charges, and gives any maximum of the density on a bond between two like atoms of a non-metal or metalloid to those atoms.", "Electrons between the atoms, as in an electride, count as an atom's unless the density has a maximum there.", "The remaining notes are on the crystal's structure and ground state.", "r²SCAN puts the magnetic metals Cr, Fe and Co too low in energy beside many of their compounds, so one that has been made can seem unstable, most of all where that element is among its competing phases.", "r²SCAN can give a metal moments that are too large, or that the real one lacks, and can choose the wrong order."], "caution": "The crystal's structure or ground state is in some doubt; see the notes after the results.", "structure": {"cell": {"a": 2.482, "b": 3.48, "c": 5.001}, "sites": [["Co", "1a", 0, 0, 0], ["Ni", "2t", 0.5, 0.5, 0.2449], ["Cu", "1c", 0, 0, 0.5]], "relaxed_in": "r²SCAN", "starting_structure": "a calculated one from the Alexandria database"}, "values": {"mean_charges_e": {"Co": 0.2, "Ni": -0.1, "Cu": 0.0}, "mean_basin_volumes_Å3": {"Co": 10.5, "Ni": 11.0, "Cu": 10.8}}, "ground_state": {"method": "r²SCAN", "program": "our DFT code", "energy_above_hull_meV_per_atom": 55, "magnetic_order": "ferromagnetic"}, "notes_on_the_results": {"notes": ["The remaining notes are on the crystal's structure and ground state.", "Another structure of this formula, one from Alexandria in space group R-3m, lies 17 meV per atom below the crystal."]}, "run_times": {"this_property": ["Our DFT code, r²SCAN single point with Bader charges (4 atoms, 4,788 k-points, spin-polarised): 61 s on 16 vCPUs (Intel Xeon)."]}}